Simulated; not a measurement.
{"formula": "GdB6", "space_group": "Pm-3m", "property": "Mössbauer parameters", "of": {"nucleus": "155Gd"}, "method": {"name": "r²SCAN", "program": "dft", "known_error": "In our tests its isomer shifts missed 17 measured ones by 0.02 mm/s on average, of a range of 0.7."}, "notes": ["The parameters are for atoms at rest. Velocities are for the γ ray of 86.5 keV. The coupling is eQVzz, for the ground level's tabulated quadrupole moment Q of +1270 mb (Stone, IAEA, INDC(NDS)-0833, 2021).", "The isomer shift is against a source in SmPd₃, from the density at the nucleus by a straight line that is fitted to the measured shifts of 17 sites. Thirteen of those sites are in closely related silicides, and none is in an oxide. In our tests on three metals, Vzz was 0.4 to 1.6 times the measured one.", "Spin–orbit coupling is left out, which can move the gradients at and beside Gd. In our tests it moved some heavy elements' by next to nothing, and Bi's in Bi₂Se₃ by over half.", "The gradients are those of the magnetic state, whose order, uneven filling of the orbitals or slight distortion can give a site a gradient or an asymmetry that the structure's symmetry forbids.", "The remaining notes are on the crystal's structure and ground state.", "r²SCAN can choose the wrong magnetic order in a metal."], "caution": "Some of these results are doubtful; see the notes after them.", "structure": {"cell": {"a": 4.1}, "sites": [["Gd", "1a", 0, 0, 0], ["B", "6f", 0.1991, 0.5, 0.5]], "relaxed_in": "r²SCAN", "starting_structure": "a measured one from the Crystallography Open Database"}, "values": {"sites": {"Gd": {"isomer_shift_mm_per_s": 0.93, "quadrupole_coupling_mm_per_s": 0.1}}}, "ground_state": {"method": "r²SCAN", "program": "dft", "energy_above_hull_meV_per_atom": 0, "magnetic_order": "antiferromagnetic"}, "notes_on_the_results": {"notes": ["At Gd, a coarser mesh of k-points changes the quadrupole coupling by 0.08 mm/s.", "So its gradient, in 10²¹ V/m², isn't given as a value: Vzz = +0.24 along ⟨100⟩ and η = 0.", "No hyperfine field is given, since in our tests at Eu and Gd its contact part was 3 to 8 times the whole measured field.", "The structure's symmetry would allow no gradient at Gd, but the magnetic order, or a distortion too slight to be shown, breaks that symmetry."]}, "run_times": {"this_property": ["r²SCAN single point with electric field gradients, 2 runs (14 atoms, spin-polarised): 22 s (648 k-points) and 39 s (1,408 k-points) on 16 vCPUs (AMD EPYC)."]}}